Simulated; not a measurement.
{"formula": "MnRh2IrS8", "space_group": "P2/m", "property": "magnetic ground state among collinear orders", "method": {"name": "r²SCAN", "program": "dft", "known_error": "On metals of V to Ni other than oxides and halides in our tests, it told rightly whether a magnet has a net moment or is an antiferromagnet in 82 of 96, made strong magnets' net moments 14% too large on average, and gave moments to 13 of 22 that have no magnetic order. Its competing phases and elements may have used any of our builds. Put on one zero, their energies agreed within 0.13 meV per atom in nine of ten, but about one magnetic run in fifty ended in another state."}, "notes": ["The moments are spins alone, and a site's is that within a sphere whose radius is about 0.4 of its atom's shortest bond.", "A label such as S1 counts that element's sites, in the structure's order.", "The values with spin–orbit coupling rest on a further run, with no atom moved and the spins started along c. All the others leave it out.", "Plain r²SCAN's moments in the antiferromagnetic metals that we tested were about right where the measured ones are large, but 1 to 2 μB too high where those are about 2 μB or less. Plain r²SCAN also gives moments, small or large, to many metals that have no magnetic order.", "Without a U, r²SCAN can turn an insulating sulfide or selenide with moments into a metal, as r²SCAN did GaV₄S₈ in our tests, though most such metals had no gap in HSE06 either."], "caution": "Some of these results are doubtful; see the notes after them.", "structure": {"cell": {"a": 4.701, "b": 7.126, "c": 5.615, "beta": 90.5}, "sites": [["Mn", "1a", 0, 0, 0], ["Rh", "2l", 0.5, 0.2456, 0.5], ["Ir", "1b", 0, 0.5, 0], ["S", "2m", 0.1979, 0, 0.635], ["S", "2n", 0.2073, 0.5, 0.6219], ["S", "4o", 0.2748, 0.2404, 0.1241]], "relaxed_in": "r²SCAN", "starting_structure": "a calculated one from the Alexandria database"}, "values": {"magnetic_order": "antiferromagnetic", "kind_of_order_is_decided_in_this_method": false, "net_moment_μB_per_formula_unit": 0.0, "site_moments_μB": {"Mn": [0.78, -0.78], "S1": [0.04, -0.04]}, "with_spin_orbit": {"sizes_of_spin_moments_μB": {"Mn": 0.82}}, "without_it_on_the_same_k_points": {"sizes_of_spin_moments_μB": {"Mn": 0.82}}, "list_of_orders": [{"order": "the ground state's order (spins opposed in all of the Mn–Mn pairs at 4.68 Å, none at 5.61 Å and none at 7.13 Å)", "energy_meV_per_magnetic_atom": -3.3}, {"order": "spins opposed in all of the Mn–Mn pairs at 4.68 Å, all at 5.61 Å and none at 7.13 Å (0.5 μB on Mn)", "energy_meV_per_magnetic_atom": -2.1}, {"order": "spins opposed in all of the Mn–Mn pairs at 4.68 Å, all at 5.61 Å and all at 7.13 Å (0.5 μB on Mn)", "energy_meV_per_magnetic_atom": -1.7}, {"order": "no moments", "energy_meV_per_magnetic_atom": 0}]}, "ground_state": {"method": "r²SCAN", "program": "dft", "energy_above_hull_meV_per_atom": 128}, "notes_on_the_results": {"notes": ["By their coarse meshes of k-points, the list's energies can be several meV off.", "The magnetic order is undecided, since the lowest states are too close to rank with confidence. One of them has a net moment of 0.4 μB per formula unit, and the values are for another. Spins are opposed in all of the Mn–Mn pairs at 4.70 Å and in none at 5.61 Å. The spins form alternating (100) layers, 4.7 Å apart. Only some starts reach its moments, and DFT often gives such a metal moments that the real one lacks, so this one's may not be real.", "This is the lowest state found from 14 collinear starts. The list's distances and energies, per Mn, are from rougher runs with fewer k-points, on the structure relaxed from parallel spins. With the two compared states relaxed and with the full k-points, this state lies 38 meV per Mn below parallel spins."]}}